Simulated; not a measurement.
{"formula": "Ca2Ir4InGe3", "space_group": "P-4m2", "property": "relaxed structure and formation energy", "method": {"name": "r²SCAN", "program": "our DFT code", "known_error": "On alloys and other crystals with few anions or none in our tests, it missed measured formation enthalpies by 0.05 eV per atom and volumes by 1.5% on average. Its competing phases and elements may have used any of our builds. Put on one zero, their energies agreed within 0.13 meV per atom in nine of ten, but about one magnetic run in fifty ended in another state."}, "notes": ["A learned potential took the relaxation's first steps, and DFT finished it. No distortion of lower symmetry was looked for, except any that an order of spins or orbitals brings, so the crystal may be unstable against one.", "The values with spin–orbit coupling rest on a further run, with no atom moved. All the others leave it out. In our tests on six compounds, our DFT code and VASP differed by 0.01 eV per atom on average in the coupling's effect on the formation energy.", "The hull is built from a list of measured and predicted phases of these elements, in the same method. Most of those were relaxed by a learned potential and then loosely by DFT, which in a few left the potential's cell as it was.", "In our tests the cohesive energies of 22 transition metals missed by 0.4 eV per atom on average, and a compound carries its elements' errors in proportion.", "The states at the Fermi level are averaged over about 0.1 eV.", "A label such as Ir1 counts that element's sites, in the structure's order.", "The formation energy is relative to fcc Ca, fcc Ir, tetragonal In and diamond Ge.", "Our list of phases has no other structure of this formula, so none was compared."], "values": {"formation_energy_eV_per_atom": -0.624, "energy_above_hull_meV_per_atom": 46, "cohesive_energy_eV_per_atom": 5.29, "band_gap_eV": 0.0, "states_at_fermi_level_per_eV_per_atom": 0.4, "unenhanced_sommerfeld_coefficient_mJ_per_K2_per_mol_of_atoms": 0.93, "density_g_per_cm3": 10.51, "volume_Å3_per_atom": 18.68, "magnetic_order": "none", "formation_energy_with_spin_orbit_eV_per_atom": -0.603, "band_gap_with_spin_orbit_eV": 0.0, "states_at_fermi_level_with_spin_orbit_per_eV_per_atom": 0.41, "dimensions_of_bonding": 3, "is_polar": false, "nearest_neighbours_Å": {"Ir–Ge": 2.43, "Ir–In": 2.61, "Ca–Ir": 3.21}, "neighbours": {"Ca": "8 Ir (4 at 3.21 and 4 at 3.30 Å), 6 Ge (4 at 3.22 and 2 at 3.46 Å) and 2 In at 3.46 Å [1 more Ge at 3.84 Å]", "Ir1 and Ir2": "4 Ge at 2.48 Å, 4 Ir at 2.97 Å and 4 Ca at 3.30 Å", "Ir3": "3 Ge (1 at 2.43 and 2 at 2.61 Å), 2 In at 2.61 Å and 4 Ca at 3.21 Å", "In": "4 Ir at 2.61 Å, 4 Ge at 2.97 Å and 4 Ca at 3.46 Å [distorted cuboctahedron]", "Ge1": "4 Ir at 2.61 Å, 4 In at 2.97 Å and 4 Ca at 3.46 Å [distorted cuboctahedron]", "Ge2": "5 Ir (1 at 2.43 and 4 at 2.48 Å) and 4 Ca at 3.22 Å [1 more Ca at 3.84 Å]"}, "shortest_distances_of_other_pairs_Å": {"Ge–Ge": 3.96}, "lowest_mixture_of_other_formulas": [{"formula": "CaIr2Ge2", "space_group": "I4/mmm", "share_of_atoms": 0.75, "formation_energy_eV_per_atom": -0.736, "structure_is_from": "the Materials Project"}, {"formula": "CaIrIn2", "space_group": "Pnma", "share_of_atoms": 0.1, "formation_energy_eV_per_atom": -0.56, "structure_is_from": "the Materials Project"}, {"formula": "CaIr2", "space_group": "P6_3/mmc", "share_of_atoms": 0.075, "formation_energy_eV_per_atom": -0.545, "structure_is_by_analogy": true}, {"formula": "IrIn2", "space_group": "Fm-3m", "share_of_atoms": 0.075, "formation_energy_eV_per_atom": -0.282, "structure_is_from": "Alexandria"}], "energy_above_that_mixture_meV_per_atom": 46}, "structure": {"cell": {"a": 4.206, "c": 10.558}, "sites": [["Ca", "2g", 0, 0.5, 0.2403], ["Ir", "1a", 0, 0, 0], ["Ir", "1b", 0.5, 0.5, 0], ["Ir", "2g", 0, 0.5, 0.646], ["In", "1c", 0.5, 0.5, 0.5], ["Ge", "1d", 0, 0, 0.5], ["Ge", "2g", 0, 0.5, 0.8763]], "relaxed_in": "r²SCAN", "before_relaxation": {"source": "a calculated one from the Alexandria database", "space_group": "P-4m2", "cell": {"a": 4.237, "c": 10.691}, "sites": [["Ca", "2g", 0, 0.5, 0.2386], ["Ir", "1a", 0, 0, 0], ["Ir", "1b", 0.5, 0.5, 0], ["Ir", "2g", 0, 0.5, 0.6464], ["In", "1c", 0.5, 0.5, 0.5], ["Ge", "1d", 0, 0, 0.5], ["Ge", "2g", 0, 0.5, 0.8759]]}}, "notes_on_the_results": {"notes": ["No lower state came from starting with parallel or opposed spins."]}, "run_times": {"relaxation_and_ground_state": ["The learned potential PET-MAD, first guess at the structure, which DFT may not use (10 atoms): 16 s on 4 vCPUs (Intel Xeon).", "Our DFT code, r²SCAN single point, 8 runs (10 atoms): from 19 s (196 k-points, light settings) to 43 s (486 k-points) on 4 vCPUs (Intel Xeon), summing to 4.2 min.", "Our DFT code, r²SCAN single point, 4 runs (20 atoms, spin-polarised, light settings): from 26 s to 40 s (both of those: 98 k-points) on 16 vCPUs (Intel Xeon), summing to 2.2 min.", "Our DFT code, r²SCAN relaxation (10 atoms, 196 k-points, 5 steps): 33 s on 4 vCPUs (Intel Xeon).", "Our DFT code, r²SCAN single point with band energies (10 atoms, 256 k-points, bands at 126 k-points): 24 s on 16 vCPUs (Intel Xeon).", "Our DFT code, r²SCAN single point with density of states (10 atoms, 147 k-points, 1,176-point k-mesh for the density of states): 39 s on 4 vCPUs (Intel Xeon).", "Our DFT code, r²SCAN+SOC single point with density of states (10 atoms, 147 k-points, 1,176-point k-mesh for the density of states): 90 s on 16 vCPUs (Intel Xeon).", "Together these used 89 vCPU-minutes."]}}